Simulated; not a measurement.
{"formula": "AgHf2(PO4)3", "space_group": "R-3c", "property": "band gap under pressure", "method": {"name": "r²SCAN, from cells of slightly less and more volume with the shape and atoms relaxed, at 0 K", "program": "dft", "known_error": "In our tests of r²SCAN on nine mostly stiff crystals without moments, the gap's dE/d ln V was on average 1.0 eV from the measured one and its dE/dP 7 meV per GPa, though a soft crystal's error per GPa can be many times that."}, "notes": ["The slopes leave out spin–orbit coupling, which can change them.", "The remaining notes are on the crystal's structure and ground state.", "r²SCAN puts Cu's and Ag's filled d levels too high, so such a compound's gap is typically 0.8 to 1.5 eV too narrow, and can close."], "caution": "Some of these results are doubtful; see the notes after them.", "values": {"gap_slope_with_pressure_meV_per_GPa": null, "gap_slope_with_log_volume_eV": null, "least_direct_gap_slope_with_log_volume_eV": null, "hydrostatic_bulk_modulus_GPa": 124}, "structure": {"cell": {"a": 8.83, "c": 22.731}, "sites": [["Ag", "6b", 0, 0, 0], ["Hf", "12c", 0, 0, 0.1451], ["P", "18e", 0.2895, 0, 0.25], ["O", "36f", 0.0177, 0.2, 0.195], ["O", "36f", 0.0247, 0.195, 0.9121]], "relaxed_in": "r²SCAN", "starting_structure": "a calculated one from the Materials Cloud three-dimensional crystals database, as copied in the data set Massive Atomic Diversity"}, "ground_state": {"method": "r²SCAN", "program": "dft", "energy_above_hull_meV_per_atom": 0, "band_gap_eV": 4.37, "band_gap_with_spin_orbit_eV": 4.3, "magnetic_order": "none"}, "notes_on_the_results": {"notes": ["With 2% less and more volume (steps of 0.02 in ln V), and the shape and atoms relaxed, the pressure changes by +2.58 and −2.38 GPa, which is a bulk modulus of 124 GPa. Each 1% of volume changes a by 0.26% and c by 0.48%.", "The r²SCAN gap changes by +34 meV when squeezed and by −52 meV when stretched. Those make no single slope. The squeezed side alone gives a dE/d ln V of −1.70 eV and the stretched side −2.60, and neither counts as a result.", "The least direct gap changes by +34 meV when squeezed and by −52 meV when stretched. Those make no single slope. The squeezed side alone gives a dE/d ln V of −1.70 eV and the stretched side −2.60, and neither counts as a result."]}, "run_times": {"this_property": ["r²SCAN relaxation in a fixed cell, 5 runs (36 atoms, 108 k-points): from 17 s (2 steps) to 55 s (6 steps) on 16 vCPUs (AMD EPYC), summing to 2.7 min.", "r²SCAN single point with band energies, 3 runs (36 atoms, 25 k-points, bands at 24 k-points): 11 to 16 s each on 16 vCPUs (AMD EPYC), summing to 41 s.", "Together these used 54 vCPU-minutes."]}}